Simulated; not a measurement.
{"formula": "SrNH", "space_group": "Pnma", "property": "point defect", "of": {"defect": "Li on Sr's site"}, "method": {"name": "HSE06 supercell at one k-point, with the atoms held where r²SCAN left them after a search in PBEsol, and corrected for its size", "program": "VASP 6.6.1, with our DFT code for the band gap and the permittivities, and pydefect 0.10.1 for the correction"}, "notes": ["Charges from +1 to −1 were calculated, in a supercell of 72 atoms whose images lie 10.2 Å apart. There, at one mean-value k-point, away from Γ, VASP relaxed ten defect structures with PBEsol, and then, with r²SCAN, the best at each charge that the defect held. A relaxation stops, often at its first step in the second functional, once it is predicted to gain under 4 meV more in the first or 8 meV in the second, and that gain is counted. One that runs out of steps may have up to 50 meV left. The size correction (after Kumagai and Oba) uses a static permittivity of 18 to 45 by axis.", "This Li has no valence electron left to give once the defect's charge is −1, so at +1 the further holes are on the host's atoms. Only the nearest neighbours are listed, so longer bonds may be left out.", "The remaining notes are on the crystal's structure and ground state.", "The gap in r²SCAN is typically 20 to 30% too narrow, by our tests."], "caution": "Some of these results are doubtful; see the notes after them.", "values": {"host_band_gap_eV": 3.17, "stable_charges": [1, -1], "transition_levels": [{"charges": "+1/-1", "above_valence_band_eV": 0.43, "below_conduction_band_eV": 2.74}]}, "structure": {"cell": {"a": 7.535, "b": 3.945, "c": 5.6}, "sites": [["Sr", "4c", 0.1472, 0.25, 0.1918], ["N", "4c", 0.1156, 0.25, 0.7371], ["H", "4c", 0.018, 0.25, 0.6084]], "relaxed_in": "r²SCAN", "starting_structure": "a calculated one from the Materials Project"}, "ground_state": {"method": "r²SCAN", "program": "our DFT code", "energy_above_hull_meV_per_atom": 0, "magnetic_order": "none"}, "notes_on_the_results": {"notes": ["VASP then ran HSE06 on four of the defect's structures and on the perfect cell, with the atoms held. Those are the states that were stable in r²SCAN or might become so, and the hybrid hasn't tested any other charge. The valence-band top is the perfect cell's highest level, moved by r²SCAN's step from its k-point to the true top, and the gap of 3.2 eV is HSE06's by our DFT code.", "As the Fermi level rises through the gap, the defect's charge goes from +1 to −1. (+1/−1) lies 0.43 eV above the valence-band top and 2.74 eV below the conduction-band bottom. It takes more than one electron at once (negative U), and there the charge 0 lies 0.36 eV higher.", "Counting from the valence-band top, the study from r²SCAN's energies, in the same gap, has (+1/−1) at 0.36 eV.", "At a charge of −1, it has 3 N at 2.07 to 2.31 Å and 3 H at 2.43 to 2.69 Å, where Sr had 3 H at 2.53 to 2.59 Å and 6 N at 2.56 to 3.06 Å (of which 3 N are now 3.63 to 3.81 Å away and 1 H is now 2.92 Å away), and lies 0.8 Å off the site, and 2 H atoms have moved 0.8 Å towards the defect's site. At a charge of +1, it has 3 N at 2.03 to 2.58 Å and 3 H at 2.20 to 2.72 Å, where Sr had 3 H at 2.53 to 2.59 Å and 6 N at 2.56 to 3.06 Å (of which 3 N are now 3.24 to 3.67 Å away), and lies 0.7 Å off the site, and one N atom has moved 3.2 Å off its site, and two N have formed a bond of 1.26 Å.", "At a charge of +1, HSE06 leaves a force of 1.1 eV/Å, net of any in the perfect cell, on an atom, so that state might gain up to some tenths of an eV by relaxing.", "HSE06 often makes so wide a gap too narrow, by a few tenths of an eV or, in the widest, by over 2 eV, so levels may lie further from one edge or both than is given, and one just inside the true gap may be missed.", "The remaining notes are on the crystal's structure and ground state.", "Learned potentials relaxed some other structures of this formula and put them higher, and DFT didn't calculate them, so one may still be lower."], "on_the_method": {"known_error": "Only two deep acceptors' levels were checked, which were 0.06 and 0.13 eV deeper than measured."}}, "run_times": {"this_property": ["Our DFT code, r²SCAN single point (12 atoms, 48 k-points): 6 s on 4 vCPUs (Intel Xeon).", "Our DFT code, HSE06 single point with band energies (12 atoms, 64 k-points, bands at 1 k-point): 32 s on 16 vCPUs (AMD EPYC).", "Our DFT code, r²SCAN single point with band energies (12 atoms, 108 k-points, bands at 4 k-points): 8 s on 4 vCPUs (Intel Xeon).", "Our DFT code, r²SCAN DFPT Γ-point phonons, permittivity and Born charges with their ground state (12 atoms, 96 k-points, further k-points of its own for the field's response): 24 s on 16 vCPUs (AMD EPYC).", "pydefect, finite-size charge corrections, 22 runs: 2 to 6 s each on 4 vCPUs, summing to 68 s.", "Its runs, timed or not, include those on the perfect crystal, and the semilocal search for the defect's structures."]}}